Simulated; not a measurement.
{"formula": "Sm4O4Se3", "space_group": "Amm2", "property": "piezoelectric response", "method": {"name": "r²SCAN, from the Berry phases and stresses of strained cells, the Born charges and the vibrations at Γ, at 0 K", "program": "our DFT code", "known_error": "In our tests of r²SCAN on three crystals like wurtzite, d₃₃ was 2 to 20% from the measured one, and a soft crystal's coefficients, or those whose electrons' and atoms' parts largely cancel, can be much further off; none of those tests used our PAW files with 4f in the core."}, "notes": ["The coefficients are the independent ones of one domain, in Voigt's notation, with x along a and y in the plane of a and b. e is for a held strain, and d for a free crystal. Both change sign in the inverted crystal.", "The remaining notes are on the crystal's structure and ground state.", "Sm is calculated as trivalent, with its 4f electrons held in the core, so their moment and levels are left out. Its PAW file is pslibrary's, regenerated with an added f projector that was set by agreement with VASP.", "Sm's empty 4f level may really lie below the conduction band, and narrow the gap.", "The gap in r²SCAN is typically 20 to 30% too narrow, by our tests."], "caution": "Some of these results are doubtful; see the notes after them.", "values": {"largest_longitudinal_e_C_per_m2": 1.11, "largest_longitudinal_d_pC_per_N": null, "largest_shear_d_pC_per_N": null, "size_of_hydrostatic_d_pC_per_N": 0.5, "largest_longitudinal_g_mV_m_per_N": 188, "largest_thickness_coupling_k2_percent": 4.2, "largest_shear_thickness_coupling_k2_percent": 41.6, "largest_clamped_film_e31f_C_per_m2": 2.78, "largest_harvesting_figure_GPa": 20.5, "e_C_per_m2": {"e15": 1.35, "e24": -0.04, "e31": 0.16, "e32": -0.08, "e33": 0.03}, "d_pC_per_N": null, "elastic_constants_GPa": {"C11": 181, "C12": 51.7, "C13": 50.4, "C22": 195, "C23": 62.7, "C33": 137, "C44": 50.1, "C55": 8.1, "C66": 55.6}}, "structure": {"cell": {"a": 8.408, "b": 3.945, "c": 12.737}, "sites": [["Sm", "2a", 0, 0, 0], ["Sm", "2b", 0.5, 0, 0.0168], ["Sm", "4c", 0.2369, 0, 0.6807], ["O", "2a", 0, 0, 0.5871], ["O", "2b", 0.5, 0, 0.6145], ["O", "4c", 0.2442, 0, 0.0854], ["Se", "2a", 0, 0, 0.3108], ["Se", "4c", 0.3531, 0, 0.3539]], "relaxed_in": "r²SCAN", "starting_structure": "a measured one from the Crystallography Open Database"}, "ground_state": {"method": "r²SCAN", "program": "our DFT code", "energy_above_hull_meV_per_atom": 0, "magnetic_order_without_4f_moments": "none"}, "notes_on_the_results": {"notes": ["Strain coefficients, for a free crystal, as calculated but too unsure to count: d₁₅ = 167, d₂₄ = −0.8, d₃₁ = 1.1, d₃₂ = −0.7 and d₃₃ = 0.1 pC/N.", "The longitudinal e is largest in size along (x, y, z) = (0.81, 0.00, 0.58), at +1.11 C/m². Of that, +0.07 comes from the electrons with the atoms held, and +1.04 from the atoms' shifts, to which the vibration at 49 cm⁻¹ (71% Se and 26% Sm, by kinetic energy) gives +1.07.", "A plate's most nearly longitudinal thickness vibration has a coupling k² of up to 4.2%, with the plate's normal along (x, y, z) = (0.69, 0.00, 0.73). Along it, the static permittivity with the cell held is 23.0, and the stiffness against stretching is 112 GPa. A shear thickness vibration's k² is up to 41.6%, with the normal along a. Its motion is along (x, y, z) = (0.00, 0.00, 1.00), with an e of 1.35 C/m² in size and a stiffness at zero field of 8.1 GPa. The static permittivity along that normal is 35.8.", "In a film that its substrate holds in the plane, the transverse coefficient e₃₁,f, which is the charge on its faces for a stretch in the plane, is up to 2.78 C/m² in size, with the film's normal along (x, y, z) = (0.96, 0.12, 0.25). With that normal, e₃₁,f is −2.78 C/m² for a stretch along (x, y, z) = (−0.28, 0.25, 0.93), against −0.85 for one across that. Of the −2.78, −0.21 comes from the electrons with the atoms held, and −2.57 from the atoms' shifts, to which the vibration at 49 cm⁻¹ (71% Se and 26% Sm, by kinetic energy) gives −2.86. The harvesting figure e₃₁,f²/ε is up to 20.5 GPa, with the normal along (x, y, z) = (0.94, 0.14, 0.32), where e₃₁,f is 2.70 C/m² in size and the film's relative permittivity is 40.3.", "The strain coefficients d are too unsure to count one by one, since together they would change by more than a quarter with C₁₁, C₂₂, … C₆₆ each 1 GPa stiffer and the vibrations stiffer by their likely error. Most of that change comes from the vibrations, the lowest of which is at 49 cm⁻¹. So stiffened, the largest longitudinal d would be 45.1 pC/N and the largest shear coefficient would be 116 pC/N. A plate's largest voltage coefficient g is less sensitive, and is 188 mV m/N in size, with the field along (x, y, z) = (0.65, 0.00, 0.76). The hydrostatic coefficient, which is the polarisation that an equal pressure on all sides gives, is less sensitive, and is 0.5 pC/N in size. For a field along the polar axis, in whichever sense gives the larger result, the least of the three principal strain coefficients is −0.7 pC/N. That is no further from zero than its error of 0.8 pC/N, so its sign isn't settled.", "Those oversensitive figures came out as follows: the largest longitudinal d 64.6 pC/N and the largest shear coefficient 166.8 pC/N."]}, "run_times": {"this_property": ["Our DFT code, r²SCAN DFPT Γ-point phonons, permittivity and Born charges with their ground state (11 atoms, 96 k-points, 480-point k-mesh for the field's response in a reduced basis): 12 min on 16 vCPUs (AMD EPYC).", "Our DFT code, r²SCAN single point with Berry-phase polarisation (11 atoms, 324 k-points): 66 s on 4 vCPUs (AMD EPYC).", "Our DFT code, r²SCAN single point with Berry-phase polarisation, 6 runs (11 atoms, 324 k-points): 20 to 31 s each on 16 vCPUs (AMD EPYC), summing to 2.7 min.", "Together these used 4.0 vCPU-hours."]}}